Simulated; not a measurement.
{"formula": "ScCoGe", "space_group": "P-62m", "property": "magnetic moments under pressure", "method": {"name": "r²SCAN, from cells of slightly less and more volume with the shape and atoms relaxed, at 0 K", "program": "dft", "known_error": "In our tests of r²SCAN on three strongly magnetic metals, the net moment's fall with pressure was within 12% of the measured one in two of them, but three times too small in YFe₂, and in 29 crystals whose d ln m/d ln V was 1 or more, another meta-GGA found no magnetic order in half, and typically differed by a factor of two in the rest."}, "notes": ["The remaining notes are on the crystal's structure and ground state.", "r²SCAN puts the magnetic metals Cr, Fe and Co too low in energy beside many of their compounds, so one that has been made can seem unstable, most of all where that element is among its competing phases.", "r²SCAN can give a metal moments that are too large, or that the real one lacks, and can choose the wrong order."], "caution": "The crystal's structure or ground state is in some doubt; see the notes after the results.", "structure": {"cell": {"a": 6.617, "c": 3.705}, "sites": [["Sc", "3f", 0.4149, 0, 0], ["Co", "3g", 0.7573, 0, 0.5], ["Ge", "1a", 0, 0, 0], ["Ge", "2d", "1/3", "2/3", 0.5]], "relaxed_in": "r²SCAN", "starting_structure": "a calculated one from the Open Quantum Materials Database"}, "values": {"log_moment_slope_with_log_volume": 1.5, "hydrostatic_bulk_modulus_GPa": 116}, "ground_state": {"method": "r²SCAN", "program": "dft", "energy_above_hull_meV_per_atom": 21, "magnetic_order": "ferrimagnetic", "kind_of_order_is_decided_in_this_method": false}, "notes_on_the_results": {"notes": ["With 2% less and more volume (steps of 0.02 in ln V), and the shape and atoms relaxed, in the same magnetic order, the pressure changes by +2.42 and −2.22 GPa, which is a bulk modulus of 116 GPa. Each 1% of volume changes a by 0.35% and c by 0.29%.", "The integral of the spin density's size, which is 0.56 μB per atom, changes by −3.07% when squeezed and by +2.94% when stretched, so d ln m/d ln V is 1.50. The net moment changes by −0.009 and +0.009 μB per formula unit.", "The remaining notes are on the crystal's structure and ground state.", "The crystal lies 21 meV per atom above another structure of this formula, one from the Materials Project in space group Pnma.", "The magnetic order is undecided, since the lowest states are too close to rank with confidence.", "A non-collinear magnetic order, of which none was calculated, is likely to be lower.", "In its magnetic order, a distortion shifts atoms by up to 0.01 Å, which is averaged out in the structure that is given."]}, "run_times": {"this_property": ["r²SCAN relaxation in a fixed cell, 8 runs (9 atoms, 704 k-points, spin-polarised): from 21 s (2 steps) to 73 s (4 steps) on 16 vCPUs, summing to 5.8 min."]}}